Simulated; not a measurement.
{"formula": "V2Ni4Pt3", "space_group": "P-1", "property": "relaxed structure and formation energy", "method": {"name": "r²SCAN", "program": "dft", "known_error": "On magnetic metals in our tests, it missed measured formation enthalpies by 0.08 eV per atom and volumes by 2% on average. Its competing phases and elements may have used any of our builds. Put on one zero, their energies agreed within 0.13 meV per atom in nine of ten, but about one magnetic run in fifty ended in another state."}, "notes": ["A learned potential took the relaxation's first steps, and DFT finished it. No distortion of lower symmetry was looked for, except any that an order of spins or orbitals brings, so the crystal may be unstable against one.", "The values with spin–orbit coupling rest on a further run, with no atom moved and the spins started along c. All the others leave it out.", "The hull is built from a list of measured and predicted phases of these elements, in the same method. Most of those were relaxed by a learned potential and then loosely by DFT, which in a few left the potential's cell as it was.", "In our tests the cohesive energies of 22 transition metals missed by 0.4 eV per atom on average, and a compound carries its elements' errors in proportion.", "The states at the Fermi level are averaged over about 0.1 eV.", "A label such as Ni1 counts that element's sites, in the structure's order.", "The formation energy is relative to bcc V, ferromagnetic fcc Ni and fcc Pt.", "Our list of phases has no other structure of this formula, so none was compared."], "caution": "Some of these results are doubtful; see the notes after them.", "values": {"formation_energy_eV_per_atom": -0.309, "energy_above_hull_meV_per_atom": 81, "cohesive_energy_eV_per_atom": 5.31, "band_gap_eV": 0.0, "states_at_fermi_level_per_eV_per_atom": 1.01, "unenhanced_sommerfeld_coefficient_mJ_per_K2_per_mol_of_atoms": 2.39, "density_g_per_cm3": 13.46, "volume_Å3_per_atom": 12.64, "magnetic_order": "ferromagnetic", "kind_of_order_is_decided_in_this_method": false, "net_moment_μB_per_formula_unit": 0.99, "formation_energy_with_spin_orbit_eV_per_atom": -0.309, "band_gap_with_spin_orbit_eV": 0.0, "states_at_fermi_level_with_spin_orbit_per_eV_per_atom": 1.0, "dimensions_of_bonding": 3, "is_polar": false, "nearest_neighbours_Å": {"Ni–Ni": 2.51, "V–Pt": 2.52, "Ni–Pt": 2.58}, "neighbours": {"V": "5 Pt at 2.52 to 2.66 Å, 6 Ni at 2.54 to 2.69 Å and 1 V at 2.82 Å [cuboctahedron]", "Ni1": "3 Ni (1 at 2.51, 1 at 2.62 and 1 at 2.67 Å), 4 V at 2.56 to 2.69 Å and 5 Pt at 2.58 to 2.67 Å [cuboctahedron]", "Ni2": "5 Ni at 2.53 to 2.76 Å, 2 V at 2.54 and 2.55 Å and 5 Pt (2 at 2.59, 2 at 2.62 and 1 at 2.69 Å) [cuboctahedron]", "Pt1": "8 Ni (2 at 2.59, 4 at 2.62 and 2 at 2.66 Å), 2 V at 2.61 Å and 2 Pt at 2.65 Å [cuboctahedron]", "Pt2": "4 V at 2.52 to 2.66 Å, 6 Ni at 2.58 to 2.69 Å and 2 Pt at 2.65 and 2.66 Å [cuboctahedron]"}, "lowest_mixture_of_other_formulas": [{"formula": "VNiPt2", "space_group": "Pmmn", "share_of_atoms": 0.444, "formation_energy_eV_per_atom": -0.498, "structure_is_from": "Alexandria"}, {"formula": "VNi2Pt", "space_group": "I-4m2", "share_of_atoms": 0.444, "formation_energy_eV_per_atom": -0.38, "structure_is_from": "Alexandria"}, {"formula": "Ni", "share_of_atoms": 0.111}], "energy_above_that_mixture_meV_per_atom": 81}, "structure": {"cell": {"a": 4.463, "b": 4.548, "c": 6.862, "alpha": 71.93, "beta": 72.9, "gamma": 60.72}, "sites": [["V", "2i", 0.2462, 0.5476, 0.3248], ["Ni", "2i", 0.102, 0.78, 0.6592], ["Ni", "2i", 0.3271, 0.349, 0.9975], ["Pt", "1a", 0, 0, 0], ["Pt", "2i", 0.4375, 0.126, 0.666]], "relaxed_in": "r²SCAN", "before_relaxation": {"source": "a calculated one from the Alexandria database", "space_group": "P-1", "cell": {"a": 4.516, "b": 4.591, "c": 6.93, "alpha": 71.8, "beta": 72.53, "gamma": 60.61}, "sites": [["V", "2i", 0.2467, 0.5473, 0.3244], ["Ni", "2i", 0.1015, 0.7801, 0.6594], ["Ni", "2i", 0.3281, 0.3484, 0.9969], ["Pt", "1a", 0, 0, 0], ["Pt", "2i", 0.4375, 0.1258, 0.6659]]}}, "notes_on_the_results": {"notes": ["The magnetic order is undecided, since the lowest states are too close to rank with confidence. DFT often gives a metal weak moments that the real one lacks, so this one's may not be real."]}, "run_times": {"relaxation_and_ground_state": ["The learned potential PET-OMat, first guess at the structure, which DFT may not use (9 atoms): 4 s on 4 vCPUs (AMD EPYC).", "r²SCAN single point (9 atoms, 90 k-points, spin-polarised): 24 s on 4 vCPUs (Intel Xeon).", "r²SCAN single point, 17 runs: from 6 s (9 atoms, 450 k-points, light settings) to 2.6 min (18 atoms, 432 k-points, spin-polarised) on 16 vCPUs, summing to 14 min.", "r²SCAN relaxation, 2 runs (9 atoms, 360 k-points, 5 steps): 29 s and 2.1 min (spin-polarised) on 16 vCPUs (Intel Xeon).", "r²SCAN single point, 10 runs (18 atoms, spin-polarised, light settings): from 93 s to 5.3 min (both of those: 225 k-points) on 16 vCPUs, summing to 33 min.", "r²SCAN single point with band energies, 2 runs (9 atoms, 864 k-points, bands at 497 k-points, spin-polarised): 65 s to 2.3 min each on 16 vCPUs (Intel Xeon).", "r²SCAN single point with density of states (9 atoms, 224 k-points, 1,792-point k-mesh for the density of states, spin-polarised): 28 s on 16 vCPUs (Intel Xeon).", "r²SCAN+SOC single point with density of states (9 atoms, 224 k-points, 1,792-point k-mesh for the density of states): 3.2 min on 16 vCPUs (Intel Xeon).", "Together these used 15 vCPU-hours."]}}